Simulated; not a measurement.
{"formula": "Rb2AuBr", "space_group": "Cmcm", "property": "Bader charges", "method": {"name": "r²SCAN+rVV10, with Bader's analysis of the density", "program": "our DFT code", "known_error": "In our tests on over 100 crystals, our DFT code's and VASP's mean charges of an element differed by 0.01 e in the median, and by about 0.3 e at most, in perchlorates, where our DFT code's match a calculation with all the electrons."}, "notes": ["Sites are numbered by element in the order of the structure's list, and are given only where an element's atoms differ by 0.05 e or more.", "A Bader charge is not an oxidation state: in a salt it's usually smaller, and in an alloy it also counts how the atoms share the space.", "Our own script averages the atoms' charges, and gives any maximum of the density on a bond between two like atoms of a non-metal or metalloid to those atoms.", "The values leave out spin–orbit coupling."], "caution": "The crystal's structure or ground state is in some doubt; see the notes after the results.", "structure": {"cell": {"a": 4.798, "b": 26.114, "c": 4.812}, "sites": [["Rb", "4c", 0, 0.0625, 0.25], ["Rb", "4c", 0, 0.3204, 0.25], ["Au", "4c", 0, 0.4671, 0.25], ["Br", "4c", 0, 0.1896, 0.25]], "relaxed_in": "r²SCAN+rVV10", "starting_structure": "a calculated one from the Alexandria database"}, "values": {"mean_charges_e": {"Rb": 0.8, "Au": -0.76, "Br": -0.83}, "charges_of_unlike_sites_e": {"Rb1": 0.77, "Rb2": 0.82}, "mean_basin_volumes_Å3": {"Rb": 29.6, "Au": 42.3, "Br": 48.1}}, "ground_state": {"method": "r²SCAN+rVV10", "program": "our DFT code", "energy_above_hull_meV_per_atom": 18, "magnetic_order": "none"}, "notes_on_the_results": {"notes": ["The remaining notes are on the crystal's structure and ground state.", "In our tests on compounds of Rh, Ir, Pd, Pt or Au with oxygen or a halogen, so narrow a gap in r²SCAN+rVV10 was typically 45 to 65% narrower than HSE06's, which may itself be too wide."]}, "run_times": {"this_property": ["Our DFT code, r²SCAN+rVV10 single point with Bader charges (8 atoms, 160 k-points): 30 s on 4 vCPUs (Intel Xeon)."]}}